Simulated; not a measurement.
{"formula": "SrPt2Sb2", "space_group": "P4/nmm", "property": "electric field gradients and quadrupole couplings", "method": {"name": "r²SCAN", "program": "dft", "known_error": "These runs use's own PAW data, which differ from the ground state's."}, "notes": ["The gradients are for atoms at rest. Vzz is the tensor's principal value of largest size. A coupling is the size of eQVzz/h, for the isotope's tabulated quadrupole moment Q (Stone, IAEA, INDC(NDS)-0833, 2021). A site's number counts its element's sites in the structure's order.", "Spin–orbit coupling is left out, which can move the gradients at and beside Pt and Sb. In our tests it moved some heavy elements' by next to nothing, and Bi's in Bi₂Se₃ by over half."], "caution": "Some of these results are doubtful; see the notes after them.", "values": {"sites": {"Sr": {"Vzz_1e21_V_per_m2": 0.52, "asymmetry": 0.0, "isotope": "87Sr", "quadrupole_coupling_size_MHz": 3.85, "highest_NQR_line_MHz": 0.641}, "Pt1": {"Vzz_1e21_V_per_m2": -3.54, "asymmetry": 0.0, "Vzz_axis": "along c"}, "Pt2": {"Vzz_1e21_V_per_m2": -3.4, "asymmetry": 0.0, "Vzz_axis": "along c (towards a neighbouring Sb)"}, "Sb1": {"Vzz_1e21_V_per_m2": -15.4, "asymmetry": 0.0, "isotope": "121Sb", "quadrupole_coupling_size_MHz": 202, "highest_NQR_line_MHz": 60.5}, "Sb2": {"Vzz_1e21_V_per_m2": 0.35, "asymmetry": 0.0, "isotope": "121Sb", "quadrupole_coupling_size_MHz": 4.59, "highest_NQR_line_MHz": 1.38}}}, "structure": {"origin_choice": 2, "cell": {"a": 4.71, "c": 10.55}, "sites": [["Sr", "2c", 0.25, 0.25, 0.2402], ["Pt", "2a", 0.75, 0.25, 0], ["Pt", "2c", 0.25, 0.25, 0.6239], ["Sb", "2b", 0.75, 0.25, 0.5], ["Sb", "2c", 0.25, 0.25, 0.8743]], "relaxed_in": "r²SCAN", "starting_structure": "a calculated one from the Materials Cloud three-dimensional crystals database, as copied in the data set Massive Atomic Diversity"}, "ground_state": {"method": "r²SCAN", "program": "dft", "energy_above_hull_meV_per_atom": 2, "magnetic_order": "none"}, "notes_on_the_results": {"notes": ["At Pt1, a coarser mesh of k-points changes the gradient by 7%.", "By Löwdin's projections in the DFT code, Pt1's d orbitals hold 9.15 electrons, and dxy + dx²−y² − (dxz + dyz)/2 − dz² is −0.01, with z along the axis of Vzz; Pt2's d orbitals hold 9.09 electrons, and dxy + dx²−y² − (dxz + dyz)/2 − dz² is −0.04, with z along the axis of Vzz. These counts move charge from anions to cations, so they compare only between sites with like neighbours, and to about 0.03 electron. A positive imbalance makes Vzz more positive, but uneven p orbitals, which aren't counted, often outweigh it.", "The gradient at Pt1 and Pt2 is what is left of large parts that cancel.", "At Sr, Sb1 and Sb2, a coarser mesh of k-points may change the gradient by up to a quarter, or by 0.04 × 10²¹ V/m² where it is small.", "We haven't compared a gradient at Pt1 and Pt2 with measurement, so the known error doesn't cover it."]}, "run_times": {"this_property": ["r²SCAN single point with electric field gradients (10 atoms, 1,690 k-points): 3.2 min on 4 vCPUs (Intel Xeon).", "r²SCAN single point with electric field gradients on a coarser k-mesh as a check (10 atoms, 784 k-points): 2.4 min on 4 vCPUs (Intel Xeon).", "r²SCAN single point (10 atoms, 384 k-points): 15 s on 4 vCPUs (AMD EPYC).", "Together these used 23 vCPU-minutes."]}}